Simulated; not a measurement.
{"formula": "La2CuMnS5", "space_group": "Cmc2_1", "property": "band gap", "method": {"name": "HSE06, without phonons or spin–orbit coupling", "program": "dft", "known_error": "In our tests HSE06 and r²SCAN disagreed on which magnets are half-metals, as on Co₂MnSi and Co₂FeSi, and we have no test of one spin's gap against measurement."}, "notes": ["HSE06 exaggerates a metal's splitting of the spins, and can make a half-metal of one that really has no such gap, or no moments.", "The calculation keeps the crystal's symmetry, so it could miss a gap that needs orbitals or charges to order, or atoms to pair.", "The remaining notes are on the crystal's structure and ground state.", "Without a U, r²SCAN can turn an insulating sulfide or selenide with moments into a metal, as r²SCAN did GaV₄S₈ in our tests, though most such metals had no gap in HSE06 either.", "r²SCAN can give a metal moments that are too large, or that the real one lacks, and can choose the wrong order."], "values": {"band_gap_eV": 0.0, "gap_of_one_spin_eV": 1.18}, "structure": {"cell": {"a": 3.935, "b": 16.608, "c": 11.478}, "sites": [["La", "4a", 0, 0.1156, 0], ["La", "4a", 0, 0.1289, 0.3886], ["Cu", "4a", 0, 0.4358, 0.2461], ["Mn", "4a", 0, 0.2002, 0.6807], ["S", "4a", 0, 0.0585, 0.648], ["S", "4a", 0, 0.2885, 0.0355], ["S", "4a", 0, 0.3062, 0.3359], ["S", "4a", 0, 0.3495, 0.691], ["S", "4a", 0, 0.4982, 0.9203]], "relaxed_in": "r²SCAN", "starting_structure": "a calculated one from the Alexandria database"}, "ground_state": {"method": "r²SCAN", "program": "dft", "energy_above_hull_meV_per_atom": 43, "band_gap_eV": 0.0, "magnetic_order": "ferromagnetic"}, "notes_on_the_results": {"notes": ["It is a half-metal in HSE06: the minority spin has a gap of 1.18 eV, with the Fermi level about 0.2 eV above the gap's lower edge.", "In r²SCAN it isn't a half-metal."]}, "run_times": {"this_property": ["HSE06 single point with band energies, 2 runs (18 atoms, 81 k-points, bands at 14 k-points, spin-polarised): 22 to 28 min each on 32 vCPUs (AMD EPYC).", "PBEsol+U single point, 2 runs (18 atoms, 10 k-points, spin-polarised): 16 to 20 s each on 4 vCPUs (AMD EPYC).", "PBEsol+U search for the lowest filling of the orbitals (18 atoms, 10 k-points, spin-polarised, light settings): 36 s on 4 vCPUs (AMD EPYC).", "Together these used 27 vCPU-hours."]}}